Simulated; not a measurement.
{"film": "amorphous In–Zn oxide (In:Zn = 1:3)", "defect": "one added H", "method": "Plane-wave PAW DFT in VASP 6.6.1, with the potentials In_d, Ga_d_GW, Zn, O and H, at 450 eV, in a periodic amorphous cell of about 72 metal atoms, made self-consistent at the one k-point (¼, ¼, ¼). Each run begins with a rough one in PBEsol, which in a charged cell gives a BRMIX warning, as it starts from neutral atoms. Every run is a single point at a structure that r²SCAN relaxed in our DFT code, in a cell that a learned potential had quenched. A defect's structure is a minimum from a search about one site. It needn't be the lowest there, nor its charge the stable one. The cell has one defect for about 100 O, and a uniform background cancels any charge. Its O are matched to the perfect film's by the least movement, which also names any vacant site, and a distance from the defect is from the nearest of that site and its H. r²SCAN and LAK are meta-GGAs, and HSE06 is a screened hybrid. A shift is a core electron's binding energy, as XPS sees it, less its element's mean in the perfect cell. An initial-state shift has no hole, and is that of the depth of r²SCAN's 1s level, for the metals too. A shift with the hole comes from the cost in total energy of taking an electron from one atom's O 1s, In 3d, Ga 2p or Zn 2p shell and out of the cell, while the valence electrons relax, without spin, and the atoms and the other core electrons are held. That cost less the 1s level's depth is set against its mean over eight O, or two atoms of that metal, drawn at random from the perfect cell, and the difference is added to the initial-state shift. A defect's cell is aligned with the perfect one on the levels of the half of the atoms that lie furthest from the defect. The atoms described are any hydroxyl's O, the nearest metal to any H on metal and, where electrons are trapped, the nearby metal or pair of metals whose spheres gain most s electrons in r²SCAN. Beside an H, those must also match the metals that hold the electrons in our DFT code. If that leaves no O or no metal, the most changed one is added, which is that within 4 Å whose 1s level the defect moves most, up or down. In, Ga and Zn count as bonded to O within 2.65, 2.35 and 2.5 Å, and to H within 2.45, 2.2 and 2.25, and H to O within 1.3.", "film's_making": "The film is modelled by 7 cubic, periodic and stoichiometric cells of 153 atoms, with no surface and no hydrogen of their own. A learned potential cooled each from a melt, at 30 K/ps from 1,900 to 700 K, at no pressure. Most compositions were cooled more slowly, but those like this one then tend to crystallise. 3 more of this film's cells were dropped for beginning to crystallise. r²SCAN relaxed the cells to zero pressure, though a cube keeps a shear stress of about 1 GPa, and aged them: it put a vacancy (neutral, and +2) or a proton at each O, or a hydride beside each metal atom, relaxed, undid that and relaxed again, and kept any form that was over 0.04 eV lower with no O–O or metal–metal bond. A wider search can still find lower ones. A sputtered or ALD film isn't made so, and its structure may differ.", "known_errors": "An initial-state shift can have the wrong sign beside a defect: in our first 450 or so defects, r²SCAN's hole added 0.4 to 1.0 eV at a hydroxyl, and took 0.3 to 1.0 eV from a metal with trapped electrons, 0.2 ± 0.1 from a hydride's metal and 0.1 ± 0.2 from an O beside a vacancy. Beside a charged defect that was alone, with no free carriers, the shifts would be roughly 0.2 eV higher for each positive charge and lower for each negative one, which can be 100% of them, and that isn't added. The few drawn atoms leave the zero of the shifts with a hole unsure by about 0.04 eV, or 8% of a shift of 0.5 eV. In five defects' cells, a cutoff of 600 eV or four k-points moved r²SCAN's shifts by at most 0.01 eV, or 2% of their mean size. Between gases, such shifts were within about 5% of those of PySCF with all electrons, though each metal had only two or three gases. No larger cell was tried, and no second code has repeated a film.", "lab_check": "Against hydroxyls' measured O 1s shifts in eight crystalline hydroxides and oxyhydroxides, r²SCAN's were 14% (0.16 eV) off on average, mostly too small, which passes our bar of 25%. LAK's and HSE06's were 12% off. In amorphous InGaZnO₄, ZnGa₂O₄ and ZnAl₂O₄, seven separations of O 1s from a metal's line, less the same in that metal's own oxide, were 92% (0.23 eV) off in r²SCAN, which misses that bar, though the sources themselves scatter by 0.1 to 0.3 eV. The shifts of metal–metal bonds in GaSe and InSe had the right sign and were 33% too small, but are too few for a test. No shift at a vacancy or a hydride was checked.", "series": "XPS shifts: added H atoms in amorphous In–Zn oxide (In:Zn = 1:3)", "cell": {"name": "cell 7, site 83", "atoms_with_no_defect": "In18 Zn54 O81", "side_Å": 12.42, "film's_density_g/cm³": 6.03}, "charge": "−1", "hydrogen_is": "H on metal", "atoms_within_4_Å_of_the_defect_or_described_below,_by_their_numbers_in_this_cell,_xyz_in_Å": "H 153: 0.00 0.00 0.00; Zn 21: 1.11 0.84 0.77; Zn 52: 0.85 -1.45 -0.35; O 97: -0.84 -1.82 -1.34; O 135: -2.19 -0.17 1.13; O 94: 0.34 2.50 0.04; O 102: 2.61 -0.72 0.10; O 147: 0.74 -0.92 2.58; In 0: -0.07 2.23 -1.98; Zn 25: -1.25 -1.06 2.52; In 12: -2.85 -1.18 -0.53; O 139: -0.31 0.46 -3.20; O 126: 0.82 -3.28 0.44; O 149: 2.49 1.50 1.94; Zn 47: -1.14 3.14 1.12; O 83: 1.96 1.82 -2.46; Zn 27: -1.14 -1.44 -3.20; Zn 28: -0.83 -3.61 -0.48; Zn 19: -3.31 1.27 1.60; Zn 55: 1.58 0.21 -3.61; In 3: 3.34 -0.53 2.09", "about_this_form": ["This form is a minimum in r²SCAN, but not in HSE06. Relaxing it in HSE06 in our DFT code led to another structure, with a move of 0.6 Å. All values here, HSE06's included, are at r²SCAN's structure.", "This form came from a search for H on metal, which usually isn't the lowest at this charge: in r²SCAN a hydroxyl beside a metal–metal bond is often lower."], "atoms": [{"line": "O 1s of atom 102", "is": "the most changed O within 4 Å", "neighbours_(and_how_many_O_each_metal_has)": "Zn at 1.92 Å (4 O), Zn at 1.96 Å (3 O), In at 2.12 Å (5 O), Zn at 2.27 Å (3 O)", "from_the_defect_Å": 2.71, "in_the_perfect_film": "Zn at 1.86 Å (3 O), Zn at 2.00 Å (4 O), Zn at 2.10 Å (4 O), In at 2.20 Å (5 O)", "moved_from_there_Å": 0.31, "initial-state_shift_in_r²SCAN_eV": -0.29, "of_which_the_change_from_the_perfect_film_eV": -0.59, "shift_with_the_hole_eV": {"r²SCAN": -0.33, "LAK": -0.33, "HSE06": -0.38}}, {"line": "Zn 2p of atom 21", "is": "the nearest metal to an H on metal", "neighbours": "O at 1.92, 1.97 and 2.27 Å; H at 1.59 Å; nearest metal Zn at 2.56 Å", "from_the_defect_Å": 1.59, "in_the_perfect_film": "O at 1.91, 2.01, 2.03 and 2.10 Å; nearest metal Zn at 2.84 Å", "moved_from_there_Å": 0.33, "initial-state_shift_in_r²SCAN_eV": 0.66, "of_which_the_change_from_the_perfect_film_eV": 0.12, "shift_with_the_hole_eV": {"r²SCAN": 0.36, "LAK": 0.28, "HSE06": 0.3}}], "other_atoms_within_4_Å": {"columns": "the atom (and its neighbours), its distance from the defect in Å, its initial-state shift in r²SCAN, and the change in that from the perfect film, in eV", "rows": ["Zn 52 (3 O and 1 H, was 3 O) 1.72 0.52 -0.39", "O 97 (InZn3) 2.41 -0.37 -0.32", "O 135 (InZn2) 2.47 -0.48 -0.24", "O 94 (InZn3) 2.52 0.06 -0.39", "O 147 (InZn2, was InZn3) 2.84 -0.05 -0.34", "In 0 (5 O) 2.98 -0.36 -0.02", "Zn 25 (4 O) 3.00 -0.22 -0.06", "In 12 (5 O) 3.13 -0.42 -0.08", "O 139 (In2Zn2) 3.25 -0.20 -0.05", "O 126 (InZn3) 3.41 0.11 -0.04", "O 149 (InZn3) 3.49 0.37 0.24", "Zn 47 (4 O) 3.52 -0.04 -0.16", "O 83 (InZn3) 3.63 -0.42 -0.03", "Zn 27 (4 O, was 5 O) 3.69 -0.26 -0.04", "Zn 28 (4 O) 3.73 0.07 -0.11", "Zn 19 (4 O) 3.89 -0.23 -0.13", "Zn 55 (4 O) 3.94 -0.11 -0.07", "In 3 (5 O) 3.97 -0.07 -0.17"]}, "initial-state_shifts_in_r²SCAN_of_the_cell's_81_O": {"mean_change_from_the_perfect_film_of_the_9_within_4_Å_eV": -0.2, "greatest_eV": {"here": 0.62, "at_the_same_sites_in_the_perfect_film": 0.6}, "number_over_+0.8_eV": {"here": 0, "at_the_same_sites_in_the_perfect_film": 0}}, "rough_addition_to_the_shifts_beside_the_defect_if_it_were_alone,_with_no_background_or_free_carriers,_as_a_point_charge_in_the_film's_calculated_static_permittivity_eV": -0.2, "mean_seconds_for_one_hole_on_16_vCPUs,_with_the_last_two_starting_from_r²SCAN's_orbitals": {"the start in PBEsol": 164, "r²SCAN": 286, "LAK": 433, "HSE06": 1544}, "run_times": ["r²SCAN ground state, with core levels and field gradients, in VASP, 2 runs (153 to 154 atoms): 346 to 355 s each on 16 vCPUs (Intel Xeon).", "single points with a core hole in r²SCAN, then LAK, then HSE06, in VASP, 2 runs (154 atoms): 2,304 to 2,555 s each on 16 vCPUs (Intel Xeon).", "LAK ground state, with core levels and field gradients, in VASP (154 atoms): 446 s on 16 vCPUs (Intel Xeon).", "HSE06 ground state, with core levels and field gradients, in VASP (154 atoms): 1,784 s on 16 vCPUs (Intel Xeon)."]}